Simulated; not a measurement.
{"formula": "La2IrIn8", "space_group": "P4/mmm", "property": "Bader charges", "method": {"name": "r²SCAN, with Bader's analysis of the density", "program": "our DFT code", "known_error": "In our tests on over 100 crystals, our DFT code's and VASP's mean charges of an element differed by 0.01 e in the median, and by about 0.3 e at most, in perchlorates, where our DFT code's match a calculation with all the electrons."}, "notes": ["Sites are numbered by element in the order of the structure's list, and are given only where an element's atoms differ by 0.05 e or more.", "A Bader charge is not an oxidation state: in a salt it's usually smaller, and in an alloy it also counts how the atoms share the space.", "Our own script averages the atoms' charges, and gives any maximum of the density on a bond between two like atoms of a non-metal or metalloid to those atoms.", "Electrons between the atoms, as in an electride, count as an atom's unless the density has a maximum there.", "The values leave out spin–orbit coupling."], "values": {"mean_charges_e": {"La": 1.24, "Ir": -1.36, "In": -0.14}, "charges_of_unlike_sites_e": {"In1": -0.38, "In2": -0.44, "In3": 0.14}, "mean_basin_volumes_Å3": {"La": 23.3, "Ir": 25.3, "In": 25.7}}, "structure": {"cell": {"a": 4.727, "c": 12.422}, "sites": [["La", "2g", 0, 0, 0.3046], ["Ir", "1a", 0, 0, 0], ["In", "2e", 0, 0.5, 0.5], ["In", "2h", 0.5, 0.5, 0.305], ["In", "4i", 0, 0.5, 0.1181]], "relaxed_in": "r²SCAN", "starting_structure": "a measured one from the Crystallography Open Database"}, "ground_state": {"method": "r²SCAN", "program": "our DFT code", "energy_above_hull_meV_per_atom": 2, "magnetic_order": "none"}, "run_times": {"this_property": ["Our DFT code, r²SCAN single point with Bader charges (11 atoms, 324 k-points): 27 s on 4 vCPUs (AMD EPYC)."]}}